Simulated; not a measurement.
{"formula": "Ta4CN", "space_group": "C2/m", "property": "Bader charges", "method": {"name": "r²SCAN, with Bader's analysis of the density", "program": "our DFT code", "known_error": "In our tests on over 100 crystals, our DFT code's and VASP's mean charges of an element differed by 0.01 e in the median, and by about 0.3 e at most, in perchlorates, where our DFT code's match a calculation with all the electrons."}, "notes": ["Sites are numbered by element in the order of the structure's list, and are given only where an element's atoms differ by 0.05 e or more.", "A Bader charge is not an oxidation state: in a salt it's usually smaller, and in an alloy it also counts how the atoms share the space.", "Our own script averages the atoms' charges, and gives any maximum of the density on a bond between two like atoms of a non-metal or metalloid to those atoms.", "Electrons between the atoms, as in an electride, count as an atom's unless the density has a maximum there.", "The values leave out spin–orbit coupling."], "values": {"mean_charges_e": {"Ta": 0.96, "C": -2.02, "N": -1.84}, "charges_of_unlike_sites_e": {"Ta1": 0.92, "Ta2": 1.01}, "mean_basin_volumes_Å3": {"Ta": 15.1, "C": 10.9, "N": 10.1}}, "structure": {"cell": {"a": 11.169, "b": 3.1, "c": 5.368, "beta": 118.79}, "sites": [["Ta", "4i", 0.1279, 0, 0.797], ["Ta", "4i", 0.3736, 0, 0.706], ["C", "2a", 0, 0, 0], ["N", "2d", 0, 0.5, 0.5]], "relaxed_in": "r²SCAN", "starting_structure": "a calculated one from the Alexandria database"}, "ground_state": {"method": "r²SCAN", "program": "our DFT code", "energy_above_hull_meV_per_atom": 47, "magnetic_order": "none"}, "run_times": {"this_property": ["Our DFT code, r²SCAN single point with Bader charges (6 atoms, 1,080 k-points): 32 s on 4 vCPUs (AMD EPYC)."]}}